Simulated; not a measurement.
{"formula": "Sc4MnAl3", "space_group": "Pmmm", "property": "magnetic ordering temperature, exchange couplings and magnons", "method": {"name": "r²SCAN linear response, with a classical Monte Carlo", "program": "The DFT code and UppASD 6.0.2"}, "notes": ["The spins are turned slightly, with all the electrons free to relax, and the energy is mapped on E = −Σ J e·e over pairs of unit vectors, so a positive J favours parallel spins.", "The Curie–Weiss temperature is much rougher than an ordering temperature, and can have the wrong sign where couplings compete.", "A coupling's neighbours are the number of such pairs that an atom of its first site has, on average.", "An element's sites are numbered as they come in the structure.", "The remaining notes are on the crystal's structure and ground state.", "r²SCAN can give a metal moments that are too large, or that the real one lacks, and can choose the wrong order."], "caution": "Some of these results are doubtful; see the notes after them.", "values": {"neel_temperature_K": 469, "mean_field_temperature_K": 891, "curie_weiss_temperature_K": 857, "model_keeps_the_order": true, "magnon_bandwidth_meV": 270, "mean_spins_with_what_they_induce_μB": {"Mn": 2.78}, "chief_couplings": [{"pair": "Mn–Mn", "distance_Å": 3.37, "neighbours": 2, "spins": "parallel", "J_meV": 75.8}, {"pair": "Mn–Mn", "distance_Å": 4.79, "neighbours": 2, "spins": "parallel", "J_meV": 19.5}, {"pair": "Mn–Mn", "distance_Å": 5.86, "neighbours": 4, "spins": "parallel", "J_meV": 4.3}, {"pair": "Mn–Mn", "distance_Å": 6.75, "neighbours": 2, "spins": "parallel", "J_meV": 11.2}, {"pair": "Mn–Mn", "distance_Å": 11.71, "neighbours": 4, "spins": "parallel", "J_meV": -1.1}, {"pair": "Mn–Mn", "distance_Å": 11.71, "neighbours": 4, "spins": "opposed", "J_meV": 0.0}]}, "structure": {"cell": {"a": 3.373, "b": 4.789, "c": 9.571}, "sites": [["Sc", "1a", 0, 0, 0], ["Sc", "1c", 0, 0, 0.5], ["Sc", "2r", 0, 0.5, 0.247], ["Mn", "1f", 0.5, 0.5, 0], ["Al", "1h", 0.5, 0.5, 0.5], ["Al", "2s", 0.5, 0, 0.2477]], "relaxed_in": "r²SCAN", "starting_structure": "a calculated one from the Alexandria database"}, "ground_state": {"method": "r²SCAN", "program": "dft", "energy_above_hull_meV_per_atom": 33, "magnetic_order": "antiferromagnetic", "kind_of_order_is_decided_in_this_method": false}, "notes_on_the_results": {"notes": ["In this calculation it is a metal. The moments on Sc1 (0.27 μB) and Sc3 (0.24 μB) count as induced, and not as spins. Induced moments are by Hirshfeld's partitioning.", "All of one atom's couplings add up to: Mn +230 meV. In such a sum each counts as positive where it favours this order. The model fades them out between 12 and 24 Å, and each sum is of the faded ones, though the chief couplings are given whole. In the model, parallel spins lie 4.3 meV per spin above this order, with the structure held.", "In the model this order is stable against every small turn, so no spiral, canting or other order lies lower.", "In one direction its order has next to no stiffness, since its layers or chains are hardly coupled or since couplings cancel, and a lone layer or chain of such spins never quite orders. So the Monte Carlo's figure is only an estimate: the temperature at which the order spreads across the finite sample that was simulated, or across one of its layers. Whether and where the real crystal orders would depend on its anisotropy and on quantum fluctuations, which are left out.", "The magnons are from linear spin-wave theory without anisotropy, and long waves travel at 12 km/s in the fastest direction. The long waves' speed in the slowest direction couldn't be settled. But the long waves depend too much on distant couplings for that to be given as a value. The higher magnons would be broadened by the electrons' spin flips.", "The response is on a k-mesh of 360 points, with a smearing of 0.1 eV.", "A metal's distant couplings converge slowly. In our test on 142 metals of up to 16 atoms, by the force theorem, a k-mesh 1.5 times as fine, with the couplings faded out by 36 Å, changed the mean-field temperature by a median 1%. It changed those stiffnesses and magnon speeds that we would give as values by a median 3%, and one in ten by over 14%, and it reversed the order's stability against small turns in 9 of the metals.", "With all its spins parallel, the crystal lies 0.77 meV per spin above this order in r²SCAN, which is far less than in the model. The long magnons' speed rests on that energy, so the model's is doubtful.", "The remaining notes are on the crystal's structure and ground state.", "The magnetic order is undecided, since the lowest states are too close to rank with confidence."]}, "run_times": {"this_property": ["r²SCAN single point (16 atoms, 48 k-points, spin-polarised, light settings): 19 s on 4 vCPUs (Intel Xeon).", "r²SCAN single point with exchange couplings (16 atoms, 360 k-points, spin-polarised): 11 min on 16 vCPUs (Intel Xeon).", "UppASD, classical Heisenberg Monte Carlo temperature scan with the model's ground state and spin waves (2 spins and 380 couplings per cell, supercells of some thousands of spins): 4.8 min on 2 vCPUs (AMD EPYC).", "Together these used 3.2 vCPU-hours."]}}